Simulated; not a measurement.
{"formula": "HgGa2Se4", "space_group": "I-4", "property": "relaxed structure and ground state", "method": {"name": "RPBE", "program": "dft", "in_general": "The crystal is relaxed with density functional theory in a plane-wave PAW code, using RPBE, a GGA functional, with spin. DFT starts from a learned potential's guess (PET-MAD or PET-OMat) where that lies near the starting structure, and from the starting structure too where the guess goes far. A few collinear magnetic orders are tried wherever a moment survives, and the relaxation keeps the starting symmetry unless such an order lowers it. All this is at 0 K, for perfectly ordered crystals, without zero-point energy, spin–orbit coupling, a Hubbard U or long-range dispersion forces."}, "structure": {"cell": {"a": 5.998, "c": 11.166}, "sites": [["Hg", "2a", 0, 0, 0], ["Ga", "2b", 0, 0, 0.5], ["Ga", "2c", 0, 0.5, 0.25], ["Se", "8g", 0.2303, 0.2311, 0.6367]], "relaxed_in": "RPBE", "starting_structure": "a calculated one from the Materials Project", "before_relaxation": {"space_group": "I-4", "cell": {"a": 5.803, "c": 10.873}, "sites": [["Hg", "2a", 0, 0, 0], ["Ga", "2b", 0, 0, 0.5], ["Ga", "2c", 0, 0.5, 0.25], ["Se", "8g", 0.225, 0.237, 0.6388]]}}, "values": {"volume_Å3_per_atom": 28.69, "density_g_per_cm3": 5.42, "formation_energy_eV_per_atom": -0.44, "band_gap_eV": 0.94, "least_direct_gap_eV": 0.94, "magnetic_order": "none"}, "notes_on_the_results": {"notes": ["Relaxed HgGa₂Se₄: space group I-4, 7 atoms in the primitive cell, 28.69 Å³ per atom, 5.42 g/cm³", "Neighbours: Hg has 4 Se at 2.75 Å [HgSe₄ tetrahedron]. Ga1 has 4 Se at 2.48 Å [GaSe₄ tetrahedron, angles 104 to 112°]. Ga2 has 4 Se at 2.48 Å [GaSe₄ tetrahedron, angles 105 to 119°]. Se has 2 Ga at 2.48 Å (111° apart) and 1 Hg at 2.75 Å.", "Formation energy: −0.440 eV per atom, from fcc Hg (space group Fm-3m, not its usual form), α-Ga (space group Cmce) and trigonal Se (space group P3_121).", "Magnetism: no moments survive from a start with parallel spins.", "Band gap (RPBE): 0.94 eV, direct, at Γ."]}, "run_times": {"this_calculation": ["RPBE single point, 3 runs (7 atoms): from 10 s (200 k-points) to 15 s (256 k-points) on 4 vCPUs (Intel Xeon), summing to 38 s.", "RPBE relaxation, 2 runs (7 atoms): 10 s (5×5×5 k-mesh, 2 steps) and 13 s (4×4×4 k-mesh, 6 steps) on 4 vCPUs (Intel Xeon).", "RPBE single point with band energies, 2 runs (7 atoms, 128 k-points): 7 s (bands at 3 k-points) and 18 s (bands at 97 k-points) on 4 vCPUs (Intel Xeon).", "Together these used 5.7 vCPU-minutes."]}}